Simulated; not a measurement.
{"formula": "Pd5Cu2Al", "space_group": "Pbam", "property": "plasma frequency and Fermi velocity", "method": {"name": "r²SCAN", "program": "The DFT code and BoltzTraP2 26.3.1", "known_error": "In our tests on 28 metals, its plasma frequencies missed the measured ones by 13% in the median and were mostly too high, most of all in the magnets Fe and FeSn, at 1.7 and 2.6 times the measured."}, "notes": ["BoltzTraP2 interpolated the bands from 432 irreducible k-points. The sums over the Fermi surface are at 300 K, without spin–orbit coupling. The plasma frequency is Drude's, unscreened. All electrons are taken to have one mean free path λ, which isn't calculated. Correlations that make electrons heavier are left out."], "values": {"plasma_frequency_eV": 4.4, "rms_fermi_velocity_1e5_m_per_s": 6.5, "resistivity_times_mean_free_path_1e-16_ohm_m2": 17.5, "lowest_plasma_frequency_eV": 4.07, "highest_plasma_frequency_eV": 4.98, "resistivity_times_mean_free_path_along_best_axis_1e-16_ohm_m2": 13.5, "resistivity_times_mean_free_path_along_worst_axis_1e-16_ohm_m2": 21.3}, "structure": {"cell": {"a": 5.302, "b": 10.296, "c": 4.062}, "sites": [["Pd", "2a", 0, 0, 0], ["Pd", "4g", 0.0972, 0.2631, 0], ["Pd", "4h", 0.1798, 0.6107, 0.5], ["Cu", "4h", 0.1741, 0.8666, 0.5], ["Al", "2c", 0, 0.5, 0]], "relaxed_in": "r²SCAN", "starting_structure": "a calculated one from the Alexandria database"}, "ground_state": {"method": "r²SCAN", "program": "dft", "energy_above_hull_meV_per_atom": 8, "magnetic_order": "none"}, "notes_on_the_results": {"notes": ["The plasma frequency is 4.98 eV along a, 4.08 along b and 4.07 along c, with a root mean square of 4.40. On their own k-mesh, these sums have 0.24 states per eV and atom at the Fermi level.", "The resistivity times λ is 13.5 × 10⁻¹⁶ Ω m² along a, 19.9 along c and 21.3 along b, with a harmonic mean of 17.5."]}, "run_times": {"this_property": ["r²SCAN single point with band energies, 5 runs (16 atoms, 210 k-points): from 30 s to 36 s (both of those: bands at 320 k-points) on 16 vCPUs, summing to 2.8 min.", "BoltzTraP2, band interpolation and Boltzmann transport, 3 runs (16 atoms, 8 bands): from 8 s (75 irreducible k-points) to 9 s (432 irreducible k-points) on 4 vCPUs (AMD EPYC), summing to 25 s.", "Together these used 46 vCPU-minutes."]}}